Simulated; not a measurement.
{"formula": "Li2HfF6", "space_group": "P-31m", "property": "point defect", "of": {"defect": "Li on Hf's site"}, "method": {"name": "r²SCAN supercell at one k-point, searched from several starting structures in PBEsol, corrected for its size, and set against HSE06's band edges", "program": "VASP 6.6.1, with our DFT code for the band edges and the permittivity, and pydefect 0.10.1 for the correction"}, "notes": ["Charges from +3 to −3 were calculated, in a supercell of 72 atoms whose images lie 9.9 Å apart. There, at one mean-value k-point, away from Γ, VASP relaxed 29 defect structures with PBEsol, and then, with r²SCAN, the best at each charge that the defect held. A relaxation stops, often at its first step in the second functional, once it is predicted to gain under 4 meV more in the first or 8 meV in the second, and that gain is counted. One that runs out of steps may have up to 50 meV left. The size correction (after Kumagai and Oba) uses a static permittivity of 7.9 to 9.8 by axis.", "The band edges are HSE06's, by our DFT code, 9.9 eV apart. Aligned by the mean electrostatic potential, HSE06's valence-band top lies 1.06 eV below r²SCAN's, and its conduction-band bottom 0.59 eV above r²SCAN's, whose gap is 8.25 eV with the supercell's settings. These values leave out spin–orbit coupling, which narrows the ground state's gap by 0.08 eV. Unless it is said below, a deep level stays put while those edges move, so its depth changes by that edge's shift.", "Each charge's spin was chosen at a k-point that splits degenerate levels, and in PBEsol unless another came close there, so a higher one may be the true one. Only the nearest neighbours are listed, so longer bonds may be left out.", "The remaining notes are on the crystal's structure and ground state.", "The gap of a halide in r²SCAN is typically 25 to 35% too narrow, by our tests."], "caution": "Some of these results are doubtful; see the notes after them.", "structure": {"cell": {"a": 4.942, "c": 4.62}, "sites": [["Li", "2c", "1/3", "2/3", 0], ["Hf", "1b", 0, 0, 0.5], ["F", "6k", 0.3293, 0, 0.2442]], "relaxed_in": "r²SCAN", "starting_structure": "a measured one from the Crystallography Open Database"}, "values": {"stable_charges": null, "transition_levels": null}, "ground_state": {"method": "r²SCAN", "program": "our DFT code", "energy_above_hull_meV_per_atom": 0, "magnetic_order": "none"}, "notes_on_the_results": {"notes": ["The defect's levels aren't settled, since at a charge of +1, 0 and −1 a run didn't finish or didn't settle.", "The study goes on without counting those runs of the defect, so none of the numbers below is settled. That leaves no calculated state at a charge of 0, though one there may be stable. It may lie far lower, so any formation energy below may be far too high, and any charge beyond those that were calculated is a guess. As the Fermi level rises through the gap, the defect's charge goes from +1 to −2, then −3. (+1/−2) isn't settled: at a charge of 0, a state that holds its hole may be missing. The charge of +1 may not be stable at all, since the state at a charge of 0 may lie lower. (−2/−3) lies 5.83 eV above the valence-band top and 4.07 eV below the conduction-band bottom: its hole traps itself on a pair of F that were 3.04 Å apart. That comes from the closed shell's own orbital, counted from the band edge, which avoids the self-interaction that spreads such a carrier. This level moves with that edge, so HSE06's shift is no part of its depth.", "At a charge of −3, it has 6 F at 2.10 to 2.18 Å, where Hf had 6 F at 2.01 Å. At a charge of +1, with four unpaired electrons and 91% of the atoms' spin on six F, it has 6 F at 1.85 to 2.02 Å, where Hf had 6 F at 2.01 Å, and lies 0.5 Å off the site, and one F atom has moved 1.3 Å off its site. At a charge of −2 the defect has the trapped hole. It is shared by two F, which close from 3.04 to 2.04 Å and hold 58% and 39% of its orbital.", "Formation energy, not settled: 0.99 eV with the Fermi level in mid-gap (4.28 eV at the valence-band top and −12.98 eV at the conduction-band bottom), under the conditions of growth that favour the defect most, with chemical potentials, counted from the elements at 0 K, of −5.29 eV for Li and −16.29 eV for Hf, in equilibrium with F₂ gas at 1000 K and 1 bar and solid Li₄HfF₈ (structure by analogy). Under the conditions that favour it least, it costs 12.42 eV more. Where the energy is below zero, the defect would form until it had moved the Fermi level.", "At a charge of −2 the defect can capture an electron from the conduction-band bottom, which frees 4.07 eV. Its luminescence isn't settled, since its levels aren't, so these numbers are only for information. The atoms then move, by 4.6 amu^½ Å in mass-weighted distance, and give 2.77 eV to phonons, so the emission peaks at 1.30 eV. Of that relaxation, 0.65 eV is the correction for the cell's size, mostly for the ions' polarisation beyond it. The motion and its forces are only those within the cell. By the forces that set off that motion, the phonons' mean energy is 57 meV, and so the Huang–Rhys factor is 49. That makes the band 0.94 eV wide at half its height in the cold, and 1.04 eV at 300 K. The two states' parabolas cross 0.15 eV up, which is the classical barrier to capture without light. Any error in HSE06's gap passes into these energies.", "At a charge of +1, 0 and −1 at least one starting structure didn't settle, or rearranged the whole cell, and is left out.", "These further numbers aren't settled. A state at a charge of +2 isn't counted, since this method can't put a further, loosely held hole on the same footing as the trapped first one. If it is counted, then by r²SCAN's own states, at +3, +2, +1, −1, −2 and −3, without the trapped one, (+2/+1) lies 1.40 eV above the valence-band top, and (+1/−1) lies 2.29 eV above the valence-band top.", "The remaining notes are on the crystal's structure and ground state.", "Learned potentials relaxed some other structures of this formula and put them higher, and DFT didn't calculate them, so one may still be lower."], "on_the_method": {"known_error": "This sort of defect wasn't checked systematically, but donors' levels deeper than 0.1 eV were 0.4 eV from measured ones on average, and anion vacancies' 0.6 eV; formation energies were 0.5 eV off for Schottky and Frenkel pairs, nearly all in halides, and a like calculation of neutral oxygen vacancies was 0.8 eV off."}}, "run_times": {"this_property": ["Our DFT code, r²SCAN single point (9 atoms, 5×5×5 k-mesh): 7 s on 4 vCPUs (Intel Xeon).", "Our DFT code, HSE06 single point with band energies (9 atoms, 4×4×4 k-mesh, bands at 2 k-points): 8 s on 16 vCPUs (AMD EPYC).", "Our DFT code, r²SCAN single point with band energies (9 atoms, 252 k-points, bands at 4 k-points): 10 s on 4 vCPUs (Intel Xeon).", "Our DFT code, r²SCAN DFPT Γ-point phonons, permittivity and Born charges with their ground state (9 atoms, 5×5×5 k-mesh, further k-points of its own for the field's response): 13 s on 16 vCPUs (Intel Xeon).", "pydefect, finite-size charge corrections, 37 runs: 1 to 4 s each on 4 vCPUs, summing to 81 s.", "Its runs, timed or not, include those on the perfect crystal, and any on an element, but not those behind its hull of competing phases."]}}